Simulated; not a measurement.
{"material": "amorphous Ge₀.₈B₀.₂O₁.₉ on GaN", "family": "amorphous insulators on GaN and silicon carbide", "design": {"channel": "GaN", "host": "Ge", "guest": "B", "share": 0.2, "nitrogen": 0}, "what": "one cell of amorphous Ge₀.₈B₀.₂O₁.₉", "formula": "B8Ge32O76", "method": "Quenched from the melt with the learned potential PET-MAD, which also gave the vibrations, and relaxed with its cell in r²SCAN (our DFT code). The gap with vibrations is from one snapshot, so its difference from the gap at rest is noisy. A gap is at Γ. It passes over one filled level for every 20 anions, and up to as many empty ones that are spread over fewer than ten atoms. The optical permittivity is from r²SCAN in VASP.", "check_against_measurements": {"summary": "Barriers for holes were compared with 18 photoemission values from three groups, mostly of simple oxides on GaN. A change of insulator within one group's values was 0.63 eV off, against 1.03 eV for predicting no change, but among the metal oxides alone it was hardly better than predicting no change. Barriers for electrons failed the same check (1.6 eV off, no better than no change), and oxynitrides, the interface's own dipole and the other properties are unchecked.", "properties": {"barrier for holes": {"bar": "missed, with an error in a change of 0.63 eV, where 0.5 was allowed and predicting no change gives 1.03", "least_change_taken_as_resolved": "0.65 eV"}}, "failed": {"barrier for electrons": "an error in a change of 1.63 eV, against a bar of 0.50 and 1.60 for predicting no change"}}, "known_limit": "Against 12 measured cases on GaN and SiC, ten of this method's conduction edges were within about 0.8 eV, as often high as low. MgO's was about 3 eV too low, and that of an oxide of Al and Ti 1.5 eV too high. So a change in the barrier for electrons between insulators was no better than predicting none.", "caveats": ["By our own rule, a cell is partly crystallised if its cations' strongest Bragg peak is over half a perfect crystal's. Glassy ones have 0.15 to 0.4 of it, and some lie between.", "The hybrid's gaps of these glasses can miss those of real films by about 2 eV either way. Silica's is 9.9 eV against a measured 8.9 (Afanas'ev and Stesmans, 2000), and MgO's barriers on GaN are 2.3 eV for holes and 0.1 for electrons, against a measured 1.2 and 2.8 (Supardan and colleagues, 2019)."], "quench_ps": 14.1, "partly_crystallised": false, "density_g_cm3": 3.452, "optical_permittivity_zz": 2.508, "gap_ev": {"r2scan": 4.159, "hse06": 5.413, "dielectric_dependent_pbe0": 7.799, "dielectric_dependent_pbe0_with_vibrations": 7.369}, "cations": {"B": {"anions_around": 3.0, "median_bond_angstrom": 1.37}, "Ge": {"anions_around": 4.0, "median_bond_angstrom": 1.749}}, "largest_force_left_ev_angstrom": 0.02, "structure_from_learned_potential": {"lattice_angstrom": [[12.111, 0.0, 0.0], [0.0, 12.111, 0.0], [0.0, 0.0, 12.111]], "sites_fractional": [["B", 0.9688, 0.4518, 0.6138], ["O", 0.2368, 0.8869, 0.8531], ["O", 0.6439, 0.1644, 0.6499], ["O", 0.2905, 0.1394, 0.1693], ["O", 0.4996, 0.3683, 0.5882], ["O", 0.3099, 0.6865, 0.9355], ["Ge", 0.0287, 0.0585, 0.0138], ["B", 0.667, 0.0848, 0.891], ["O", 0.2958, 0.517, 0.3903], ["Ge", 0.5646, 0.0153, 0.3916], ["O", 0.459, 0.1323, 0.594], ["O", 0.2714, 0.3869, 0.5436], ["Ge", 0.2748, 0.2588, 0.0915], ["Ge", 0.3533, 0.6298, 0.6566], ["O", 0.1112, 0.731, 0.0478], ["O", 0.7957, 0.2624, 0.0357], ["O", 0.5038, 0.4304, 0.2326], ["Ge", 0.9518, 0.1306, 0.2578], ["O", 0.8711, 0.8363, 0.4426], ["O", 0.3199, 0.7601, 0.4101], ["Ge", 0.1043, 0.4451, 0.089], ["B", 0.237, 0.439, 0.4481], ["O", 0.4039, 0.3051, 0.0523], ["O", 0.2712, 0.9202, 0.242], ["B", 0.6725, 0.2253, 0.7399], ["Ge", 0.7381, 0.2543, 0.1661], ["O", 0.9064, 0.4314, 0.3681], ["O", 0.9708, 0.1442, 0.9161], ["O", 0.6894, 0.9574, 0.345], ["O", 0.9097, 0.3445, 0.8354], ["O", 0.9339, 0.9238, 0.6563], ["O", 0.6815, 0.3371, 0.7316], ["O", 0.2097, 0.2498, 0.9624], ["O", 0.9347, 0.9937, 0.2992], ["Ge", 0.763, 0.423, 0.378], ["Ge", 0.6742, 0.5333, 0.0237], ["O", 0.6552, 0.5983, 0.1513], ["O", 0.0473, 0.5416, 0.1787], ["O", 0.8694, 0.5035, 0.5956], ["Ge", 0.0923, 0.6359, 0.6816], ["Ge", 0.0117, 0.3471, 0.4221], ["O", 0.345, 0.2813, 0.7496], ["Ge", 0.3263, 0.0502, 0.2757], ["O", 0.2722, 0.0758, 0.8229], ["O", 0.3636, 0.5054, 0.7294], ["O", 0.7768, 0.7357, 0.6172], ["Ge", 0.9446, 0.057, 0.5984], ["B", 0.2219, 0.9943, 0.8842], ["O", 0.8766, 0.6947, 0.0163], ["O", 0.5694, 0.0369, 0.8663], ["B", 0.5047, 0.9535, 0.8303], ["Ge", 0.8268, 0.9639, 0.3921], ["Ge", 0.2398, 0.2178, 0.8243], ["Ge", 0.8771, 0.364, 0.9756], ["O", 0.6998, 0.1783, 0.8385], ["Ge", 0.3517, 0.7995, 0.8562], ["O", 0.8102, 0.159, 0.2431], ["O", 0.6601, 0.6409, 0.9283], ["Ge", 0.1695, 0.6515, 0.943], ["Ge", 0.8028, 0.9227, 0.9892], ["Ge", 0.8981, 0.8058, 0.5802], ["O", 0.9861, 0.3499, 0.5649], ["Ge", 0.5229, 0.3471, 0.1159], ["O", 0.6052, 0.1357, 0.4619], ["O", 0.0526, 0.4971, 0.6738], ["O", 0.1165, 0.2455, 0.7544], ["O", 0.0117, 0.2179, 0.3567], ["O", 0.7123, 0.3544, 0.4953], ["O", 0.5844, 0.4233, 0.0087], ["O", 0.9066, 0.1558, 0.6951], ["O", 0.4835, 0.6431, 0.3086], ["O", 0.4394, 0.6183, 0.5418], ["O", 0.1612, 0.5103, 0.9724], ["O", 0.9982, 0.3564, 0.0526], ["O", 0.7749, 0.8392, 0.1056], ["O", 0.0813, 0.0855, 0.5577], ["Ge", 0.5829, 0.5487, 0.266], ["O", 0.7324, 0.3771, 0.2425], ["O", 0.1025, 0.6811, 0.8177], ["Ge", 0.4255, 0.9918, 0.6008], ["Ge", 0.7868, 0.6003, 0.6646], ["O", 0.4715, 0.0428, 0.2837], ["O", 0.4943, 0.9305, 0.4879], ["O", 0.8478, 0.618, 0.7951], ["O", 0.8434, 0.0656, 0.4957], ["O", 0.7778, 0.8408, 0.8705], ["O", 0.3931, 0.7445, 0.73], ["O", 0.2662, 0.0947, 0.4013], ["O", 0.5981, 0.2264, 0.1459], ["O", 0.2835, 0.9722, 0.6], ["O", 0.4822, 0.94, 0.721], ["O", 0.6555, 0.5437, 0.6476], ["O", 0.2001, 0.3621, 0.1592], ["O", 0.0044, 0.7112, 0.5972], ["Ge", 0.1906, 0.0148, 0.4972], ["Ge", 0.3692, 0.3836, 0.6505], ["O", 0.1384, 0.4103, 0.3998], ["O", 0.7332, 0.0454, 0.9748], ["O", 0.1352, 0.8984, 0.4327], ["O", 0.9241, 0.7459, 0.1967], ["Ge", 0.981, 0.2237, 0.7977], ["O", 0.8094, 0.4887, 0.9963], ["Ge", 0.6383, 0.4047, 0.6105], ["Ge", 0.3821, 0.6309, 0.4099], ["Ge", 0.0531, 0.685, 0.1721], ["B", 0.5688, 0.1494, 0.5682], ["O", 0.1602, 0.0169, 0.9762], ["O", 0.9437, 0.9433, 0.0155], ["O", 0.0372, 0.1267, 0.1415], ["O", 0.4612, 0.8802, 0.9057], ["B", 0.8562, 0.7591, 0.1081], ["O", 0.2171, 0.646, 0.6105], ["O", 0.1384, 0.7206, 0.2807], ["Ge", 0.2155, 0.8251, 0.3369], ["Ge", 0.7901, 0.6988, 0.8991], ["O", 0.6795, 0.5417, 0.3746]]}, "structure_after_r2scan": {"lattice_angstrom": [[11.809, 0.123, 0.111], [0.123, 12.383, -0.043], [0.111, -0.043, 11.933]], "sites_fractional": [["B", 0.978, 0.4622, 0.6101], ["O", 0.2529, 0.8851, 0.8443], ["O", 0.6542, 0.1736, 0.6423], ["O", 0.2845, 0.1338, 0.1646], ["O", 0.5029, 0.3674, 0.5874], ["O", 0.3144, 0.7001, 0.957], ["Ge", 0.0261, 0.0577, 0.0065], ["B", 0.6653, 0.0817, 0.8814], ["O", 0.2881, 0.5238, 0.4038], ["Ge", 0.5651, 0.0148, 0.3853], ["O", 0.4658, 0.1238, 0.6082], ["O", 0.272, 0.3809, 0.5452], ["Ge", 0.2676, 0.2537, 0.0914], ["Ge", 0.3659, 0.6253, 0.6696], ["O", 0.1024, 0.7339, 0.059], ["O", 0.8037, 0.2639, 0.0324], ["O", 0.4966, 0.4306, 0.231], ["Ge", 0.9524, 0.1313, 0.2558], ["O", 0.8786, 0.8391, 0.4418], ["O", 0.3159, 0.7617, 0.4173], ["Ge", 0.1066, 0.4518, 0.0963], ["B", 0.2383, 0.4357, 0.451], ["O", 0.3982, 0.3011, 0.0485], ["O", 0.2714, 0.9171, 0.2427], ["B", 0.6759, 0.2277, 0.7394], ["Ge", 0.7382, 0.2559, 0.1628], ["O", 0.9121, 0.4261, 0.3612], ["O", 0.967, 0.1346, 0.9024], ["O", 0.6922, 0.9538, 0.3369], ["O", 0.9157, 0.3443, 0.8311], ["O", 0.9187, 0.9302, 0.6594], ["O", 0.6838, 0.3376, 0.736], ["O", 0.2016, 0.2401, 0.9619], ["O", 0.9404, 0.9952, 0.2916], ["Ge", 0.7653, 0.422, 0.3745], ["Ge", 0.6658, 0.5341, 0.0168], ["O", 0.6499, 0.5953, 0.1486], ["O", 0.0459, 0.5452, 0.1904], ["O", 0.8775, 0.5147, 0.5871], ["Ge", 0.0961, 0.6439, 0.6912], ["Ge", 0.0167, 0.3431, 0.4208], ["O", 0.3495, 0.2795, 0.754], ["Ge", 0.3244, 0.0464, 0.271], ["O", 0.2825, 0.0723, 0.8216], ["O", 0.3616, 0.4991, 0.734], ["O", 0.7727, 0.7373, 0.6124], ["Ge", 0.9334, 0.0583, 0.597], ["B", 0.2303, 0.9895, 0.8781], ["O", 0.8657, 0.6935, 0.0211], ["O", 0.5813, 0.0292, 0.8296], ["B", 0.5124, 0.944, 0.8208], ["Ge", 0.8308, 0.9613, 0.386], ["Ge", 0.2426, 0.2102, 0.8229], ["Ge", 0.8786, 0.3683, 0.9719], ["O", 0.6961, 0.1792, 0.8399], ["Ge", 0.3683, 0.7973, 0.8655], ["O", 0.8072, 0.1609, 0.2433], ["O", 0.6512, 0.6425, 0.9239], ["Ge", 0.174, 0.6575, 0.9564], ["Ge", 0.7954, 0.9235, 0.9903], ["Ge", 0.896, 0.8105, 0.5833], ["O", 0.9953, 0.3589, 0.5665], ["Ge", 0.5166, 0.3497, 0.1108], ["O", 0.6024, 0.1324, 0.4577], ["O", 0.0623, 0.5079, 0.6704], ["O", 0.1205, 0.2356, 0.7465], ["O", 0.013, 0.2142, 0.3577], ["O", 0.7209, 0.3541, 0.4953], ["O", 0.5755, 0.4266, 0.0018], ["O", 0.8964, 0.1637, 0.6879], ["O", 0.4756, 0.6395, 0.3086], ["O", 0.4463, 0.619, 0.5458], ["O", 0.1778, 0.5193, 0.9879], ["O", 0.0011, 0.3695, 0.049], ["O", 0.7651, 0.8435, 0.1082], ["O", 0.0737, 0.0877, 0.5598], ["Ge", 0.5775, 0.5449, 0.265], ["O", 0.7326, 0.3777, 0.238], ["O", 0.0996, 0.6789, 0.8326], ["Ge", 0.4254, 0.9892, 0.6014], ["Ge", 0.7865, 0.6048, 0.6604], ["O", 0.4731, 0.042, 0.275], ["O", 0.4935, 0.9321, 0.482], ["O", 0.8488, 0.625, 0.7916], ["O", 0.8367, 0.0642, 0.4888], ["O", 0.7738, 0.8404, 0.8714], ["O", 0.4256, 0.7178, 0.7571], ["O", 0.2641, 0.0938, 0.399], ["O", 0.5959, 0.2317, 0.14], ["O", 0.2797, 0.9771, 0.6006], ["O", 0.4691, 0.9191, 0.7184], ["O", 0.657, 0.5407, 0.6495], ["O", 0.1959, 0.3585, 0.1632], ["O", 0.0098, 0.7234, 0.6076], ["Ge", 0.1865, 0.0178, 0.497], ["Ge", 0.3694, 0.3803, 0.6538], ["O", 0.1471, 0.3989, 0.393], ["O", 0.7191, 0.0427, 0.9748], ["O", 0.129, 0.904, 0.4355], ["O", 0.9085, 0.744, 0.2052], ["Ge", 0.9802, 0.2216, 0.79], ["O", 0.8044, 0.4894, 0.9863], ["Ge", 0.643, 0.4037, 0.6129], ["Ge", 0.3774, 0.6332, 0.4184], ["Ge", 0.0437, 0.6858, 0.1837], ["B", 0.5736, 0.146, 0.569], ["O", 0.1589, 0.0067, 0.9684], ["O", 0.9376, 0.9476, 0.0171], ["O", 0.035, 0.1315, 0.1325], ["O", 0.4795, 0.8802, 0.9093], ["B", 0.844, 0.7598, 0.1128], ["O", 0.2289, 0.6634, 0.6302], ["O", 0.129, 0.725, 0.292], ["Ge", 0.212, 0.8269, 0.3406], ["Ge", 0.784, 0.7012, 0.8992], ["O", 0.6761, 0.5371, 0.3743]]}, "run_times": ["r²SCAN and HSE06 on the channel's crystal in our DFT code (4 atoms): 11 s on 16 vCPUs (Intel Xeon).", "melt, quench and vibrations of the glass with PET-MAD, 6 runs (116 atoms): 2,607 to 2,742 s each on 4 vCPUs (AMD EPYC).", "r²SCAN relaxation of the glass in our DFT code, 6 runs (116 atoms): 144 to 982 s each on 16 vCPUs (AMD EPYC, Intel Xeon).", "levels of the glass in our DFT code, once with HSE06 and twice with dielectric-dependent PBE0, 6 runs (116 atoms): 396 to 903 s each on 16 vCPUs (AMD EPYC, Intel Xeon).", "melt and quench of the insulator on the channel with PET-MAD, 10 runs (293 atoms): 1,197 to 1,933 s each on 16 vCPUs (AMD EPYC).", "r²SCAN relaxation of the stack in our DFT code, 10 runs (383 atoms): 331 to 1,830 s each on 16 vCPUs (AMD EPYC, Intel Xeon)."]}